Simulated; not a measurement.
{"material": "amorphous Nb₃₄Zr₃₀Y₂₀Sc₁₆ oxide", "nominal_atomic_percent": {"Nb": 11.37, "O": 66.56, "Sc": 5.35, "Y": 6.69, "Zr": 10.03}, "how_its_cells_were_made": "The learned potential PET-MAD-S 1.6 cooled 6 melts of about 100 atoms (starting temperature 3700 to 4300 K) at 86 to 240 K/ps, with its pressure corrected to DFT's, to 45% of their starting temperature, and then to 300 K in a few ps. VASP, in r²SCAN+rVV10 without spin, then relaxed each glass's atoms and volume at 0 K. Springs kept the hot anions from pairing. So fast a quench leaves more disorder than a real glass has, and the composition may really crystallise or unmix.", "cell": "Number 5 of 6. One cell's values scatter about the glass's.", "atoms_in_the_cell": {"Nb": 11, "O": 67, "Sc": 6, "Y": 7, "Zr": 10}, "structure": {"method": "A learned potential's quench, last relaxed in r²SCAN+rVV10 by our DFT code.", "cubic_cell_side_angstrom": 11.008, "positions_angstrom": {"Nb": [[2.83, 7.29, 1.08], [1.42, 2.99, 2.5], [0.5, 4.99, 7.72], [9.15, 0.84, 2.74], [1.8, 0.69, 8.47], [2.35, 3.84, 10.52], [3.6, 0.08, 1.03], [7.24, 8.69, 9.71], [4.03, 6.61, 6.16], [7.56, 3.88, 4.11], [7.8, 0.47, 7.64]], "O": [[10.92, 9.18, 10.79], [8.35, 7.99, 5.56], [3.65, 9.07, 1.44], [6.31, 7.66, 2.49], [8.49, 10.44, 9.47], [8.69, 7.91, 1.33], [0.09, 4.34, 2.75], [8.81, 8.13, 8.72], [2.79, 5.58, 0.27], [8.41, 2.66, 2.73], [9.17, 3.65, 4.99], [5.58, 5.32, 1.06], [2.06, 4.78, 8.82], [1.1, 3.99, 6.06], [3.66, 6.73, 2.67], [9.47, 0.75, 4.62], [2.51, 4.12, 3.72], [7.99, 5.45, 2.95], [3.05, 3.34, 1.45], [1.45, 1.61, 6.93], [5.01, 0.92, 0.21], [6.19, 9.78, 3.84], [0.64, 10.17, 2.34], [2.51, 10.5, 10.58], [6.84, 5.37, 5.26], [4.27, 3.0, 7.15], [6.72, 7.01, 10.28], [4.22, 3.7, 10.26], [2.1, 6.67, 5.76], [8.51, 2.37, 10.67], [1.49, 9.72, 8.08], [3.61, 1.32, 4.87], [6.7, 0.23, 6.24], [1.18, 1.96, 4.14], [8.53, 2.16, 7.53], [10.65, 1.74, 1.91], [10.77, 6.45, 8.53], [4.17, 4.82, 5.48], [0.11, 0.45, 9.43], [2.37, 2.07, 9.67], [10.83, 7.87, 3.98], [0.72, 10.32, 5.25], [6.36, 3.68, 8.78], [6.61, 0.92, 9.12], [9.28, 10.91, 0.96], [4.13, 10.92, 2.88], [6.67, 9.7, 0.24], [6.64, 2.82, 5.53], [5.98, 9.12, 8.5], [5.17, 7.47, 4.97], [10.39, 3.66, 8.31], [1.05, 7.25, 1.54], [3.65, 0.28, 8.2], [9.07, 9.75, 3.24], [2.91, 9.21, 4.53], [3.44, 8.23, 7.12], [5.77, 3.29, 3.23], [7.25, 0.55, 2.19], [7.98, 5.3, 7.69], [10.71, 8.4, 6.78], [8.54, 5.01, 10.81], [3.77, 7.61, 10.34], [2.11, 1.08, 1.7], [4.99, 6.01, 7.67], [9.45, 10.59, 7.07], [10.43, 5.75, 6.13], [0.73, 3.46, 0.45]], "Sc": [[4.41, 4.51, 2.45], [7.39, 9.38, 2.15], [0.4, 0.12, 0.53], [7.35, 6.29, 1.14], [7.12, 7.05, 4.27], [2.07, 0.07, 3.85]], "Y": [[5.72, 1.0, 4.27], [4.93, 5.72, 9.99], [4.74, 2.02, 9.07], [10.4, 2.24, 6.07], [0.64, 5.75, 4.34], [9.6, 3.72, 1.2], [3.77, 9.24, 8.97]], "Zr": [[10.44, 9.5, 8.89], [9.8, 9.59, 5.2], [1.66, 8.72, 6.15], [4.54, 8.78, 3.37], [5.95, 4.22, 6.82], [9.12, 6.86, 7.11], [2.88, 3.02, 5.59], [8.36, 3.87, 9.13], [7.51, 0.66, 10.99], [10.52, 8.54, 1.99]]}}, "density": {"method": "The volume that VASP's r²SCAN+rVV10 gave after the learned potential's quench.", "known_error": "It was 4% from the measured density (root mean square) in 45 oxide glasses and dense films.", "g_per_cm3": 4.85}, "thermal_conductivity": {"method": "Calculated by the harmonic theory of Allen and Feldman, in r²SCAN+rVV10 without spin, by our plane-wave PAW DFT code. That relaxed the cell's atoms again at its volume, to 0.003 eV/Å, and found its force constants by perturbation theory, at 500 eV and Γ. They were interpolated to 4×4×4 wavevectors, with the long-ranged forces of the Born charges. A mode's diffusivity sums its couplings to the others by the heat flux, and we gave that sum's delta function a Gaussian's standard deviation of 1.1 meV, which is four spacings of the lower half of the modes. The modes have Bose–Einstein statistics, and the structure is frozen at every temperature. Anharmonicity, the long free paths of sound waves, any electrons' heat and a film's interfaces are left out.", "known_error": "It usually reads low, and it failed its check on films. For about 55 bulk oxide glasses at room temperature, it gave a median 0.8 of the measured value, and 0.65 to 1.1 for eight in ten. About a quarter of those were measured as diffusivities, which we multiplied by our own heat capacities. For 19 oxide and nitride films the median was 0.8 too, but that range was 0.5 to 1.6, and it predicted the changes between one laboratory's films no better than assuming none. In–Zn and In–Ga–Zn oxides read 0.45 to 0.75, and no oxide of Hf or Zr could be checked. Other temperatures are nearly unchecked, and the cold values can be much lower still, as Si₃N₄'s was at 100 K.", "at_300_k_w_per_m_k": 0.924, "along_x_y_and_z_at_300_k_w_per_m_k": [0.885, 0.959, 0.927], "by_temperature_w_per_m_k": {"100 K": 0.444, "150 K": 0.629, "200 K": 0.762, "250 K": 0.856, "300 K": 0.924, "400 K": 1.01, "500 K": 1.06, "600 K": 1.08}}, "dielectric_response": {"method": "Perturbation theory in r²SCAN+rVV10 by our DFT code, on a shifted 2×2×2 mesh, with the ions' part from the harmonic modes at Γ. One soft mode can dominate that part in a cell.", "known_error": "These weren't themselves checked against measurements. In 356 oxide cells both constants were a median 2% above those of a method in VASP, whose static constant erred by about 25% against measured oxides. That one was 1.6 to 1.8 times too high for five of nine films with much La or Zr, and only 0.4 to 0.6 of the four highest measured constants, those of Nb₂O₅, SrTa₂O₆, LaLuO₃ and a bismuth borate.", "electronic_dielectric_constant": 4.42, "static_dielectric_constant": 19.8, "mean_born_charges_e": {"Nb": 5.61, "O": -2.46, "Sc": 3.8, "Y": 4.13, "Zr": 5.15}}, "notes_on_the_results": {"remarks": ["1 of the 6 melts showed Bragg peaks at first, and ended amorphous only when cooled again, faster."]}, "run_times": ["r²SCAN+rVV10 relaxation, perturbation theory with a field and Allen–Feldman sums in our DFT code (101 atoms): 586 s on 16 vCPUs (AMD EPYC)."]}